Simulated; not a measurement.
{"formula": "Sr4Sb6O19", "space_group": "I23", "property": "Bader charges", "method": {"name": "r²SCAN, with Bader's analysis of the density", "program": "our DFT code", "known_error": "In our tests on over 100 crystals, our DFT code's and VASP's mean charges of an element differed by 0.01 e in the median, and by about 0.3 e at most, in perchlorates, where our DFT code's match a calculation with all the electrons."}, "notes": ["Sites are numbered by element in the order of the structure's list, and are given only where an element's atoms differ by 0.05 e or more.", "A Bader charge is not an oxidation state: in a salt it's usually smaller, and in an alloy it also counts how the atoms share the space.", "Our own script averages the atoms' charges, and gives any maximum of the density on a bond between two like atoms of a non-metal or metalloid to those atoms.", "The values leave out spin–orbit coupling.", "The remaining notes are on the crystal's structure and ground state.", "The gap in r²SCAN is typically 20 to 30% too narrow, by our tests."], "structure": {"cell": {"a": 9.382}, "sites": [["Sr", "8c", 0.147, 0.147, 0.147], ["Sb", "12e", 0.162, 0.5, 0], ["O", "2a", 0, 0, 0], ["O", "12d", 0.3599, 0, 0], ["O", "24f", 0.0108, 0.2885, 0.6657]], "relaxed_in": "r²SCAN", "starting_structure": "a calculated one from the Alexandria database"}, "values": {"mean_charges_e": {"Sr": 1.67, "Sb": 3.08, "O": -1.32}, "charges_of_unlike_sites_e": {"O1": -1.5, "O2": -1.32, "O3": -1.31}, "mean_basin_volumes_Å3": {"Sr": 18.2, "Sb": 8.8, "O": 15.0}}, "ground_state": {"method": "r²SCAN", "program": "our DFT code", "energy_above_hull_meV_per_atom": 32, "magnetic_order": "none"}, "run_times": {"this_property": ["Our DFT code, r²SCAN single point with Bader charges (29 atoms, 5×5×5 k-mesh): 37 s on 4 vCPUs (AMD EPYC)."]}}